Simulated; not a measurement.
{"formula": "Sc3Cu3Bi4", "space_group": "I-43d", "property": "electric field gradients and quadrupole couplings", "method": {"name": "r²SCAN", "program": "dft", "known_error": "In our tests on 74 crystals, 83 quadrupole couplings of various elements lay typically 10% from the measured ones, and within 25% four times in five, though small ones can be far off."}, "notes": ["The gradients are for atoms at rest. Vzz is the tensor's principal value of largest size. A coupling is the size of eQVzz/h, for the isotope's tabulated quadrupole moment Q (Stone, IAEA, INDC(NDS)-0833, 2021, and for Bi arXiv:2503.19488). The gradients are calculated with harder PAW data than usual, which can change the gradients at elements other than Bi by about a tenth.", "Spin–orbit coupling is left out, which can move the gradients at and beside Bi. In our tests it moved some heavy elements' by next to nothing, and Bi's in Bi₂Se₃ by over half.", "The remaining notes are on the crystal's structure and ground state.", "The ground state's band edges weren't searched for again with spin–orbit coupling, so its gap with that may be too wide. The ground state's two gaps alone don't show whether spin–orbit coupling has inverted the bands.", "With spin–orbit coupling a gap in r²SCAN is usually too narrow, unless the bands are inverted, so it needn't be nearer the real one than the gap without."], "caution": "The crystal's structure or ground state is in some doubt; see the notes after the results.", "values": {"sites": {"Sc": {"Vzz_1e21_V_per_m2": 1.57, "asymmetry": 0.0, "isotope": "45Sc", "quadrupole_coupling_size_MHz": 8.33, "highest_NQR_line_MHz": 1.78}, "Cu": {"Vzz_1e21_V_per_m2": 0.76, "asymmetry": 0.0, "isotope": "63Cu", "quadrupole_coupling_size_MHz": 4.03, "highest_NQR_line_MHz": 2.01}, "Bi": {"Vzz_1e21_V_per_m2": -25.8, "asymmetry": 0.0, "Vzz_axis": "along ⟨111⟩", "isotope": "209Bi", "quadrupole_coupling_size_MHz": 263, "highest_NQR_line_MHz": 43.8}}}, "structure": {"cell": {"a": 9.523}, "sites": [["Sc", "12a", 0.375, 0, 0.25], ["Cu", "12b", 0.875, 0, 0.25], ["Bi", "16c", 0.082, 0.082, 0.082]], "relaxed_in": "r²SCAN", "starting_structure": "a calculated one from the Alexandria database"}, "ground_state": {"method": "r²SCAN", "program": "dft", "energy_above_hull_meV_per_atom": 132, "magnetic_order": "none"}, "notes_on_the_results": {"notes": ["Among the atoms of Bi, Vzz lies along 4 different directions.", "By Löwdin's projections, Bi's p orbital along the axis of Vzz holds 1.38 electrons, and the two across it 1.27 each on average. These counts move charge from anions to cations, so they compare only between sites with like neighbours, and to about 0.03 electron. In our tests an imbalance of under 0.2 electron followed the gradient poorly.", "The remaining notes are on the crystal's structure and ground state.", "In r²SCAN, a gap as narrow as this crystal's is often half the real one, or less."]}, "run_times": {"this_property": ["r²SCAN single point with electric field gradients (20 atoms, 5×5×5 k-mesh, 800 eV cutoff): 1.9 min on 4 vCPUs (Intel Xeon).", "r²SCAN single point (20 atoms, 5×5×5 k-mesh): 59 s on 4 vCPUs (Intel Xeon).", "Together these used 11 vCPU-minutes."]}}